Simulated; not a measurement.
{"formula": "FeRuIrGa", "space_group": "F-43m", "property": "relaxed structure and formation energy", "method": {"name": "r²SCAN", "program": "dft", "known_error": "On magnetic metals in our tests, it missed measured formation enthalpies by 0.08 eV per atom and volumes by 2% on average. Its competing phases and elements may have used any of our builds. Put on one zero, their energies agreed within 0.13 meV per atom in nine of ten, but about one magnetic run in fifty ended in another state."}, "notes": ["A learned potential took the relaxation's first steps, and DFT finished it. No distortion of lower symmetry was looked for, except any that an order of spins or orbitals brings, so the crystal may be unstable against one.", "The values with spin–orbit coupling rest on a further run, with no atom moved and the spins started along c. All the others leave it out.", "The hull is built from a list of measured and predicted phases of these elements, in the same method. Most of those were relaxed by a learned potential and then loosely by DFT, which in a few left the potential's cell as it was.", "In our tests the cohesive energies of 22 transition metals missed by 0.4 eV per atom on average, and a compound carries its elements' errors in proportion.", "The states at the Fermi level are averaged over about 0.1 eV.", "Our list of phases has no other structure of this formula, so none was compared.", "r²SCAN puts the magnetic metals Cr, Fe and Co too low in energy beside many of their compounds, so one that has been made can seem unstable, most of all where that element is among its competing phases. In our tests, the formation energies of CoSb, Co₂P, Zr₂Co, HfCo₂, FeGe, FeSi and Cr₃Si lay about 0.1 to 0.2 eV per atom above measured ones, but those of Pt's alloys with Cr or Fe (CrPt₃, FePt, FePt₃ and Fe₃Pt) lay about as far below.", "r²SCAN can give a metal moments that are too large, or that the real one lacks, and can choose the wrong order."], "structure": {"cell": {"a": 5.989}, "sites": [["Fe", "4a", 0, 0, 0], ["Ru", "4c", 0.25, 0.25, 0.25], ["Ir", "4d", 0.75, 0.75, 0.75], ["Ga", "4b", 0.5, 0.5, 0.5]], "relaxed_in": "r²SCAN", "before_relaxation": {"source": "a calculated one from the Alexandria database", "space_group": "F-43m", "cell": {"a": 6.039}, "sites": [["Fe", "4a", 0, 0, 0], ["Ru", "4c", 0.25, 0.25, 0.25], ["Ir", "4d", 0.75, 0.75, 0.75], ["Ga", "4b", 0.5, 0.5, 0.5]]}}, "values": {"formation_energy_eV_per_atom": -0.344, "energy_above_hull_meV_per_atom": 0, "cohesive_energy_eV_per_atom": 5.58, "band_gap_eV": 0.0, "states_at_fermi_level_per_eV_per_atom": 0.36, "unenhanced_sommerfeld_coefficient_mJ_per_K2_per_mol_of_atoms": 0.86, "density_g_per_cm3": 12.95, "volume_Å3_per_atom": 13.43, "magnetic_order": "ferromagnetic", "kind_of_order_is_decided_in_this_method": true, "net_moment_μB_per_formula_unit": 4.2, "formation_energy_with_spin_orbit_eV_per_atom": -0.336, "band_gap_with_spin_orbit_eV": 0.0, "states_at_fermi_level_with_spin_orbit_per_eV_per_atom": 0.38, "dimensions_of_bonding": 3, "is_polar": false, "nearest_neighbours_Å": {"Fe–Ir": 2.59, "Fe–Ru": 2.59, "Ru–Ga": 2.59}, "neighbours": {"Fe": "4 Ru at 2.59 Å, 4 Ir at 2.59 Å and 6 Ga at 2.99 Å", "Ru": "4 Ga at 2.59 Å, 4 Fe at 2.59 Å and 6 Ir at 2.99 Å", "Ir": "4 Fe at 2.59 Å, 4 Ga at 2.59 Å and 6 Ru at 2.99 Å", "Ga": "4 Ru at 2.59 Å, 4 Ir at 2.59 Å and 6 Fe at 2.99 Å"}, "lowest_mixture_of_other_formulas": [{"formula": "RuIrGa2", "space_group": "Fm-3m", "share_of_atoms": 0.5, "formation_energy_eV_per_atom": -0.46, "structure_is_from": "the Materials Project"}, {"formula": "Fe3Ir", "space_group": "P4/mmm", "share_of_atoms": 0.25, "formation_energy_eV_per_atom": -0.164, "structure_is_by_analogy": true}, {"formula": "FeIr", "space_group": "Pm-3m", "share_of_atoms": 0.125, "formation_energy_eV_per_atom": -0.2, "structure_is_by_analogy": true}, {"formula": "Ru", "share_of_atoms": 0.125}], "energy_above_that_mixture_meV_per_atom": -48}, "notes_on_the_results": {"notes": ["The formation energy is relative to ferromagnetic bcc Fe, hcp Ru, fcc Ir and α-Ga."]}, "run_times": {"relaxation_and_ground_state": ["The learned potential PET-OMat, first guess at the structure, which DFT may not use (4 atoms): 8 s on 4 vCPUs (Intel Xeon).", "r²SCAN single point, 8 runs: from 5 s (4 atoms, 9×9×9 k-mesh, light settings) to 27 s (8 atoms, 864 k-points, spin-polarised) on 4 vCPUs (AMD EPYC), summing to 88 s.", "r²SCAN single point, 3 runs (16 atoms, spin-polarised): from 8 s (256 k-points, light settings) to 23 s (432 k-points) on 16 vCPUs (AMD EPYC), summing to 44 s.", "r²SCAN relaxation (4 atoms, 9×9×9 k-mesh, spin-polarised, 5 steps): 10 s on 4 vCPUs (AMD EPYC).", "r²SCAN relaxation, 4 runs (spin-polarised, 4 steps): from 11 s (4 atoms, 16×16×16 k-mesh) to 15 s (8 atoms, 864 k-points) on 16 vCPUs (AMD EPYC), summing to 51 s.", "r²SCAN single point with band energies (4 atoms, 16×16×16 k-mesh, bands at 145 k-points, spin-polarised): 19 s on 4 vCPUs (AMD EPYC).", "r²SCAN single point with density of states (4 atoms, 14×14×14 k-mesh, spin-polarised): 22 s on 4 vCPUs (AMD EPYC).", "r²SCAN+SOC single point with density of states (4 atoms, 14×14×14 k-mesh): 29 s on 16 vCPUs (AMD EPYC).", "Together these used 43 vCPU-minutes."]}}